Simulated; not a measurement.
{"formula": "Rb2Hg2CrBr4", "space_group": "I4/mmm", "property": "relaxed structure and formation energy", "method": {"name": "r²SCAN+rVV10", "program": "our DFT code"}, "notes": ["A learned potential took the relaxation's first steps, and DFT finished it. No distortion of lower symmetry was looked for, except any that an order of spins or orbitals brings, so the crystal may be unstable against one.", "The values with spin–orbit coupling rest on a further run, with no atom moved and the spins started along c. All the others leave it out. In our tests on six compounds, our DFT code and VASP differed by 0.01 eV per atom on average in the coupling's effect on the formation energy.", "The hull is built from a list of measured and predicted phases of these elements, in the same method. Most of those were relaxed by a learned potential and then loosely by DFT, which in a few left the potential's cell as it was.", "In our tests the cohesive energies of 22 transition metals missed by 0.4 eV per atom on average, and a compound carries its elements' errors in proportion.", "Our list of phases has no other structure of this formula, so none was compared.", "Its gap is called direct or indirect in the zone of the magnetic cell, which is 4 times as large as the crystal's primitive cell and folds its bands.", "Without a U, the gap in r²SCAN+rVV10 of a compound with moments on an open d shell can be several times too narrow.", "r²SCAN+rVV10 can choose the wrong magnetic order, or give one to a crystal that really has none."], "caution": "Some of these results are doubtful; see the notes after them.", "structure": {"cell": {"a": 7.948, "c": 8.81}, "sites": [["Rb", "4d", 0, 0.5, 0.25], ["Hg", "4e", 0, 0, 0.3253], ["Cr", "2a", 0, 0, 0], ["Br", "8h", 0.225, 0.225, 0]], "relaxed_in": "r²SCAN+rVV10", "before_relaxation": {"source": "a calculated one from the Alexandria database", "space_group": "I4/mmm", "cell": {"a": 8.172, "c": 9.215}, "sites": [["Rb", "4d", 0, 0.5, 0.25], ["Hg", "4e", 0, 0, 0.3229], ["Cr", "2a", 0, 0, 0], ["Br", "8h", 0.2197, 0.2197, 0]]}}, "values": {"formation_energy_eV_per_atom": -1.2, "energy_above_hull_meV_per_atom": 36, "cohesive_energy_eV_per_atom": 2.62, "band_gap_eV": 0.76, "gap_is_direct": false, "least_direct_gap_eV": 0.79, "density_g_per_cm3": 5.63, "volume_Å3_per_atom": 30.92, "magnetic_order": "antiferromagnetic", "kind_of_order_is_decided_in_this_method": false, "net_moment_μB_per_formula_unit": 0.0, "formation_energy_with_spin_orbit_eV_per_atom": -1.185, "band_gap_with_spin_orbit_eV": 0.74, "dimensions_of_bonding": 3, "is_polar": false, "nearest_neighbours_Å": {"Cr–Br": 2.53, "Hg–Cr": 2.87, "Rb–Br": 3.58}, "neighbours": {"Rb": "8 Br at 3.58 Å [RbBr₈ cube]", "Hg": "1 Cr at 2.87 Å and 1 Hg at 3.08 Å (Cr–Hg–Hg 180°)", "Cr": "4 Br at 2.53 Å and 2 Hg at 2.87 Å", "Br": "1 Cr at 2.53 Å and 4 Rb at 3.58 Å"}, "lowest_mixture_of_other_formulas": [{"formula": "Rb2CrBr4", "space_group": "Cmce", "share_of_atoms": 0.778, "formation_energy_eV_per_atom": -1.589, "structure_is_by_analogy": true}, {"formula": "Hg", "share_of_atoms": 0.222}], "energy_above_that_mixture_meV_per_atom": 36}, "notes_on_the_results": {"notes": ["The formation energy is relative to bcc Rb, solid Hg, antiferromagnetic bcc Cr and solid Br₂.", "The magnetic order is undecided, since the states that were compared may fill their orbitals differently.", "In its magnetic order, a distortion shifts atoms by up to 0.05 Å, which is averaged out in the structure that is given."], "on_the_method": {"known_error": "On compounds with a large volume per atom in our tests, it missed measured formation enthalpies by 0.06 eV per atom and volumes by 1.7% on average. Its competing phases and elements may have used any of our builds. Put on one zero, their energies agreed within 0.13 meV per atom in nine of ten, but about one magnetic run in fifty ended in another state."}}, "run_times": {"relaxation_and_ground_state": ["The learned potential PET-OMat, first guess at the structure, which DFT may not use (9 atoms): 7 s on 4 vCPUs (AMD EPYC).", "Our DFT code, r²SCAN+rVV10 single point, 4 runs (spin-polarised): from 10 s (9 atoms, 3×3×3 k-mesh) to 23 s (9 atoms, 192 k-points) on 4 vCPUs (Intel Xeon), summing to 67 s.", "Our DFT code, r²SCAN+rVV10 single point, 6 runs (spin-polarised): from 8 s (18 atoms, 32 k-points, light settings) to 73 s (36 atoms, 64 k-points) on 16 vCPUs (Intel Xeon), summing to 2.4 min.", "Our DFT code, r²SCAN+rVV10 relaxation, 2 runs (spin-polarised, 5 steps): 19 s (9 atoms, 4×4×4 k-mesh) and 41 s (36 atoms, 16 k-points) on 16 vCPUs (Intel Xeon).", "Our DFT code, r²SCAN+rVV10 single point with band energies, 3 runs (36 atoms, spin-polarised): from 48 s (15 k-points, bands at 12 k-points) to 2.8 min (64 k-points, bands at 50 k-points) on 16 vCPUs (Intel Xeon), summing to 5.3 min.", "Our DFT code, r²SCAN+rVV10+SOC single point with band energies (36 atoms, 15 k-points, bands at 12 k-points): 3.9 min on 16 vCPUs (Intel Xeon).", "Together these used 3.5 vCPU-hours."]}}